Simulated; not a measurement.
{"formula": "ZnTa2O6", "space_group": "P4_2/mnm", "property": "electric field gradients and quadrupole couplings", "method": {"name": "r²SCAN", "program": "dft", "known_error": "In our tests on 74 crystals, 83 quadrupole couplings of various elements lay typically 10% from the measured ones, and within 25% four times in five, though small ones can be far off."}, "notes": ["The gradients are for atoms at rest. Vzz is the tensor's principal value of largest size. A coupling is the size of eQVzz/h, for the isotope's tabulated quadrupole moment Q (Stone, IAEA, INDC(NDS)-0833, 2021). A site's number counts its element's sites in the structure's order.", "Spin–orbit coupling is left out, which can move the gradients at and beside Ta. In our tests it moved some heavy elements' by next to nothing, and Bi's in Bi₂Se₃ by over half.", "The remaining notes are on the crystal's structure and ground state.", "In a wide-gap oxide of Ti, V, Nb, Ta, Mo or W, the gap in r²SCAN is typically 0 to 15% below the measured edge of absorption, by our tests."], "structure": {"cell": {"a": 4.739, "c": 9.189}, "sites": [["Zn", "2a", 0, 0, 0], ["Ta", "4e", 0, 0, 0.332], ["O", "4f", 0.3109, 0.3109, 0], ["O", "8j", 0.2957, 0.2957, 0.323]], "relaxed_in": "r²SCAN", "starting_structure": "a calculated one from the Materials Cloud three-dimensional crystals database, as copied in the data set Massive Atomic Diversity"}, "values": {"sites": {"Zn": {"Vzz_1e21_V_per_m2": 1.56, "asymmetry": 0.65, "Vzz_axis": "at right angles to c", "isotope": "67Zn", "quadrupole_coupling_size_MHz": 4.6, "highest_NQR_line_MHz": 1.29}, "Ta": {"Vzz_1e21_V_per_m2": 9.81, "asymmetry": 0.43, "isotope": "181Ta", "quadrupole_coupling_size_MHz": 752, "highest_NQR_line_MHz": 158}, "O1": {"Vzz_1e21_V_per_m2": 3.07, "asymmetry": 0.55, "isotope": "17O", "quadrupole_coupling_size_MHz": 1.9, "highest_NQR_line_MHz": 0.541}, "O2": {"Vzz_1e21_V_per_m2": -3.38, "asymmetry": 0.68, "isotope": "17O", "quadrupole_coupling_size_MHz": 2.09, "highest_NQR_line_MHz": 0.584}}}, "ground_state": {"method": "r²SCAN", "program": "dft", "energy_above_hull_meV_per_atom": 7, "magnetic_order": "none"}, "notes_on_the_results": {"notes": ["The remaining notes are on the crystal's structure and ground state.", "The crystal lies 7 meV per atom above another structure of this formula, a measured one (COD 2002311) in space group Pbcn."]}, "run_times": {"this_property": ["r²SCAN single point with electric field gradients (18 atoms, 192 k-points): 11 s on 4 vCPUs (AMD EPYC)."]}}